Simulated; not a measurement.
{"formula": "Sc2AuZn2", "space_group": "I4mm", "property": "relaxed structure and formation energy", "method": {"name": "r²SCAN", "program": "our DFT code", "known_error": "On alloys and other crystals with few anions or none in our tests, it missed measured formation enthalpies by 0.05 eV per atom and volumes by 1.5% on average. Its competing phases and elements may have used any of our builds. Put on one zero, their energies agreed within 0.13 meV per atom in nine of ten, but about one magnetic run in fifty ended in another state."}, "notes": ["A learned potential took the relaxation's first steps, and DFT finished it. No distortion of lower symmetry was looked for, except any that an order of spins or orbitals brings, so the crystal may be unstable against one.", "The values with spin–orbit coupling rest on a further run, with no atom moved. All the others leave it out. In our tests on six compounds, our DFT code and VASP differed by 0.01 eV per atom on average in the coupling's effect on the formation energy.", "The hull is built from a list of measured and predicted phases of these elements, in the same method. Most of those were relaxed by a learned potential and then loosely by DFT, which in a few left the potential's cell as it was.", "In our tests the cohesive energies of 22 transition metals missed by 0.4 eV per atom on average, and a compound carries its elements' errors in proportion.", "The states at the Fermi level are averaged over about 0.1 eV.", "A label such as Sc1 counts that element's sites, in the structure's order.", "The formation energy is relative to hcp Sc (ferromagnetic in r²SCAN, unlike the real metal; the moments lower that metal by about 40 meV per Sc atom), fcc Au and hcp Zn.", "Our list of phases has no other structure of this formula, so none was compared."], "values": {"formation_energy_eV_per_atom": -0.542, "energy_above_hull_meV_per_atom": 46, "cohesive_energy_eV_per_atom": 3.43, "band_gap_eV": 0.0, "states_at_fermi_level_per_eV_per_atom": 0.46, "unenhanced_sommerfeld_coefficient_mJ_per_K2_per_mol_of_atoms": 1.08, "density_g_per_cm3": 7.78, "volume_Å3_per_atom": 17.84, "magnetic_order": "none", "formation_energy_with_spin_orbit_eV_per_atom": -0.553, "band_gap_with_spin_orbit_eV": 0.0, "states_at_fermi_level_with_spin_orbit_per_eV_per_atom": 0.44, "dimensions_of_bonding": 3, "is_polar": true, "nearest_neighbours_Å": {"Au–Zn": 2.77, "Sc–Au": 2.86, "Sc–Zn": 2.87}, "neighbours": {"Sc1": "4 Au at 2.86 Å, 5 Zn (4 at 2.89 and 1 at 2.99 Å) and 5 Sc (1 at 3.24 and 4 at 3.37 Å)", "Sc2": "8 Zn (4 at 2.87 and 4 at 2.88 Å), 1 Au at 3.03 Å and 5 Sc (1 at 3.24 and 4 at 3.37 Å)", "Au": "5 Zn (4 at 2.77 and 1 at 3.22 Å) and 5 Sc (4 at 2.86 and 1 at 3.03 Å)", "Zn1": "8 Sc (4 at 2.87 and 4 at 2.89 Å), 1 Zn at 3.22 Å and 1 Au at 3.22 Å", "Zn2": "4 Au at 2.77 Å, 5 Sc (4 at 2.88 and 1 at 2.99 Å) and 1 Zn at 3.22 Å"}, "shortest_distances_of_other_pairs_Å": {"Au–Au": 3.37}, "lowest_mixture_of_other_formulas": [{"formula": "ScZn2", "space_group": "P6/mmm", "share_of_atoms": 0.6, "formation_energy_eV_per_atom": -0.407, "structure_is_by_analogy": true}, {"formula": "ScAu", "space_group": "Cmcm", "share_of_atoms": 0.4, "formation_energy_eV_per_atom": -0.86, "structure_is_by_analogy": true}], "energy_above_that_mixture_meV_per_atom": 46}, "structure": {"cell": {"a": 3.371, "c": 15.694}, "sites": [["Sc", "2a", 0, 0, 0], ["Sc", "2a", 0, 0, 0.2064], ["Au", "2a", 0, 0, 0.3992], ["Zn", "2a", 0, 0, 0.6043], ["Zn", "2a", 0, 0, 0.8092]], "relaxed_in": "r²SCAN", "before_relaxation": {"source": "a calculated one from the Alexandria database", "space_group": "I4mm", "cell": {"a": 3.395, "c": 15.808}, "sites": [["Sc", "2a", 0, 0, 0], ["Sc", "2a", 0, 0, 0.2053], ["Au", "2a", 0, 0, 0.3993], ["Zn", "2a", 0, 0, 0.6036], ["Zn", "2a", 0, 0, 0.8076]]}}, "notes_on_the_results": {"notes": ["The ScAu in the mixture lies 5 meV per atom below a measured form, which is in space group Pm-3m (COD 1510291).", "No lower state came from starting with parallel or opposed spins."]}, "run_times": {"relaxation_and_ground_state": ["The learned potential PET-MAD, first guess at the structure, which DFT may not use (5 atoms): 12 s on 4 vCPUs (AMD EPYC).", "Our DFT code, r²SCAN single point, 9 runs: from 8 s (5 atoms, 100 k-points, spin-polarised) to 37 s (10 atoms, 256 k-points, spin-polarised, light settings) on 4 vCPUs (AMD EPYC), summing to 2.6 min.", "Our DFT code, r²SCAN single point (10 atoms, 288 k-points, spin-polarised, light settings): 18 s on 16 vCPUs (AMD EPYC).", "Our DFT code, r²SCAN relaxation (5 atoms, 512 k-points, 5 steps): 15 s on 4 vCPUs (AMD EPYC).", "Our DFT code, r²SCAN single point with band energies (5 atoms, 512 k-points, bands at 223 k-points): 21 s on 4 vCPUs (AMD EPYC).", "Our DFT code, r²SCAN single point with density of states (5 atoms, 243 k-points, 1,944-point k-mesh for the density of states): 15 s on 4 vCPUs (AMD EPYC).", "Our DFT code, r²SCAN+SOC single point with density of states (5 atoms, 243 k-points, 1,944-point k-mesh for the density of states): 15 s on 16 vCPUs (AMD EPYC).", "Together these used 23 vCPU-minutes."]}}